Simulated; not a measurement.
{"formula": "Y4Mg5Co2", "space_group": "P2/m", "property": "electric field gradients and quadrupole couplings", "method": {"name": "r²SCAN", "program": "dft", "known_error": "In our tests on 74 crystals, none a known magnet or with a U, 83 quadrupole couplings lay typically 10% from the measured ones, but small ones can be far off, and in four salts with nearly degenerate d orbitals Fe's Mössbauer splittings were mostly 1.6 to 3 times too large."}, "notes": ["The gradients are for atoms at rest. Vzz is the tensor's principal value of largest size. A coupling is the size of eQVzz/h, for the isotope's tabulated quadrupole moment Q (Stone, IAEA, INDC(NDS)-0833, 2021). A site's number counts its element's sites in the structure's order.", "The gradients are those of the magnetic state, whose order, uneven filling of the orbitals or slight distortion can give a site a gradient or an asymmetry that the structure's symmetry forbids. Where it makes a site's atoms differ, the largest is given. An NQR line leaves out the hyperfine field of that order, which would split it.", "The remaining notes are on the crystal's structure and ground state.", "r²SCAN puts the magnetic metals Cr, Fe and Co too low in energy beside many of their compounds, so one that has been made can seem unstable, most of all where that element is among its competing phases.", "r²SCAN can give a metal moments that are too large, or that the real one lacks, and can choose the wrong order."], "caution": "Some of these results are doubtful; see the notes after them.", "values": {"sites": {"Y1": {"Vzz_1e21_V_per_m2": 2.43, "asymmetry": 0.97}, "Y2": {"Vzz_1e21_V_per_m2": 4.32, "asymmetry": 0.12}, "Mg1": {"Vzz_1e21_V_per_m2": -2.06, "asymmetry": 0.46, "isotope": "25Mg", "quadrupole_coupling_size_MHz": 9.92, "highest_NQR_line_MHz": 2.86}, "Mg2": {"Vzz_1e21_V_per_m2": -1.28, "asymmetry": 0.53, "isotope": "25Mg", "quadrupole_coupling_size_MHz": 6.17, "highest_NQR_line_MHz": 1.76}, "Mg3": {"Vzz_1e21_V_per_m2": -1.43, "asymmetry": 0.41, "isotope": "25Mg", "quadrupole_coupling_size_MHz": 6.9, "highest_NQR_line_MHz": 2.01}, "Co": {"Vzz_1e21_V_per_m2": 3.44, "asymmetry": 0.34, "Vzz_axis": "along b", "isotope": "59Co", "quadrupole_coupling_size_MHz": 34.9, "highest_NQR_line_MHz": 7.39}}}, "structure": {"cell": {"a": 7.912, "b": 3.583, "c": 9.625, "beta": 95.11}, "sites": [["Y", "2m", 0.2879, 0, 0.5579], ["Y", "2m", 0.3337, 0, 0.1679], ["Mg", "1b", 0, 0.5, 0], ["Mg", "2n", 0.0474, 0.5, 0.3258], ["Mg", "2n", 0.3241, 0.5, 0.8586], ["Co", "2n", 0.4385, 0.5, 0.3771]], "relaxed_in": "r²SCAN", "starting_structure": "a calculated one from the Alexandria database"}, "ground_state": {"method": "r²SCAN", "program": "dft", "energy_above_hull_meV_per_atom": 66, "magnetic_order": "antiferromagnetic"}, "notes_on_the_results": {"notes": ["By Löwdin's projections, Co's d orbitals hold 7.89 electrons, and dxy + dx²−y² − (dxz + dyz)/2 − dz² is −0.01, with z along the axis of Vzz. These counts move charge from anions to cations, so they compare only between sites with like neighbours, and to about 0.03 electron. A positive imbalance makes Vzz more positive, but uneven p orbitals, which aren't counted, often outweigh it.", "At Y1, Y2, Mg1, Mg2 and Mg3, a coarser mesh of k-points may change the gradient by up to a quarter, or by 0.04 × 10²¹ V/m² where it is small.", "Where the asymmetry is near 1, Vzz's sign and axis say little."]}, "run_times": {"this_property": ["r²SCAN single point with electric field gradients, 2 runs (22 atoms, spin-polarised): 91 s (180 k-points) and 2.1 min (360 k-points) on 16 vCPUs (AMD EPYC).", "r²SCAN single point (22 atoms, 198 k-points, spin-polarised): 90 s on 16 vCPUs (AMD EPYC).", "Together these used 82 vCPU-minutes."]}}